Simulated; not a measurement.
{"subject": "Diffusion of one Co adatom on graphene under 3% of biaxial tension", "series": ["Adatoms on graphene under 3% of biaxial tension, in which the adatom changes", "Co adatoms on graphene, under strain, in which the biaxial strain changes"], "substrate": "The cell has C₅₀ and one adatom, in 12.64 × 12.64 Å at 60°, and is 15.5 Å high. The sheet is free-standing, with no atom held, and its unstrained r²SCAN+rVV10 lattice constant is 2.455 Å. The clean slab was relaxed in each semilocal method, also from one random shake, which found nothing lower by over 0.02 eV.", "method": {"r²SCAN+rVV10": "Plane-wave PAW in the DFT code, with a cutoff of 510 eV (the middle of a smooth one), 4 × 4 k-points centred on Γ, Gaussian smearing of 0.05 eV extrapolated to zero, and a dipole correction. Spin is collinear, with a free moment. Each site and saddle is converged to 0.03 eV/Å on DFT's own forces, and each saddle's DFT curvature along its path is negative or nearly zero, unless a doubt says otherwise. Forces had an SCF tolerance of 1e-6 eV an atom, which is looser than the default. Each energy had the default, and the program's search for lower electronic states.", "rev-vdW-DF2": "Converged in the same way at its own lattice constant (+0.4%), with a cutoff of 420 eV. r²SCAN+rVV10's points didn't give its barriers, so it had a search of its own, from those paths.", "PBEsol": "Converged in the same way at its own lattice constant (+0.2%), with a cutoff of 420 eV. r²SCAN+rVV10's points didn't give its barriers, so it had a search of its own, from those paths.", "search": "The learned potential PET-OMat-S v1.0.0, corrected to this case's 30 r²SCAN+rVV10 points, proposed the structures. From 4 unlike places it found 2 sites and traced 2 paths between sites. Exchange with the surface's atoms isn't covered. Every energy here is DFT's, but which sites a saddle joins, and the stability of each point in other directions, rest on that corrected potential.", "left_out": "The energies have no zero-point or thermal part, and no spin–orbit coupling. The cell is neutral, and the surface has no defects but those named."}, "known_errors": ["Against 87 measured barriers on flat faces, mostly of metals, r²SCAN+rVV10's median error is 26% (0.08 eV), more often too high than too low, which misses our mark of 20%. Between cases that share an adatom or a substrate and differ by over 0.1 eV, it has the right order in 169 of 186 pairs, with a mean error of 47% of the mean difference. The measurements have errors too, and those of different laboratories sometimes differ severalfold. Only 9 of them aren't on metals (Ge(001), Si(001), TiO2(110), graphene), and there the median error is 31% (0.09 eV), or 26% in PBEsol.", "Against 26 measured adsorption energies of metal atoms, nearly all on metals, r²SCAN+rVV10's median error is 26% (0.53 eV; always guessing the measured median gives 15%), and it binds too strongly in 21. That misses our mark of 10%.", "A harder search from other starts, begun on another potential, was made for 10 random cases of this sort. It changed 1 of 8 barriers by over 0.03 eV (+0.03 eV), and 1 more had a value in only one of the searches. Rearranged structures are only met by chance, and it met one over 0.1 eV below the usual search's lowest in none of those cases. In one its lowest site was 0.4 eV (15%) higher.", "In 5 random cases on sheets, a wider cell changed barriers by a mean of 0.01 eV (2% of their mean size) and at most 0.02 eV, and adsorption energies by a mean of 0.03 eV (1% of their mean size) and at most 0.08 eV. In 1 case the larger cell gave no barrier."], "meanings": "An adsorption energy is from the clean slab and the free atom, and is negative where the atom binds. A barrier for hopping is the highest saddle on the lowest route that was found from the adatom's lowest site to a copy of it, less that site's energy. A structure counts as rearranged, and not as a site, if an atom of the slab has left its place, or if the adatom lies over 2 Å below where it would touch the slab from above (by covalent radii).", "doubts": ["Some of these results are doubtful; see the notes after them."], "energies_eV": {"barrier for hopping, in the easiest direction": {"r²SCAN+rVV10": 0.151, "rev-vdW-DF2": 0.496, "PBEsol": 0.74}, "adsorption energy": {"r²SCAN+rVV10": -1.035, "rev-vdW-DF2": -1.502, "PBEsol": -2.141}}, "agreement_between_methods": ["The barrier for hopping spans 0.589 eV among these 3 methods, or 127% of their mean size.", "The adsorption energy spans 1.106 eV among these 3 methods, or 71% of their mean size.", "They agree on the sign of each energy that more than one of them gives."], "rates_per_second": {"about": "At 25, 100, 250 and 400 °C, for crossing one copy of that saddle from the site that its barrier counts from, by transition-state theory with no tunnelling or recrossing. Every method takes r²SCAN+rVV10's prefactors, which treat the adatom alone, on a held slab, as a quantum harmonic oscillator. The prefactors haven't been checked against measurements, and an error of 0.1 eV in a barrier changes a rate 49-fold at 25 °C and 5.6-fold at 400 °C.", "hopping, in the easiest direction": {"prefactor": "1.4e13, 1.4e13, 1.3e13, 1.3e13 (from vibrations of 3.8, 4.0 and 7.1 THz at the site, and 1.7 and 5.0 THz across the saddle)", "note": "The barrier is under 3 kT from 400 °C in r²SCAN+rVV10. The motion is then no longer by separate hops, and the rate is only a scale.", "r²SCAN+rVV10": "3.9e10, 1.2e11, 4.7e11, 9.8e11", "rev-vdW-DF2": "5.7e4, 2.7e6, 2.2e8, 2.6e9", "PBEsol": "4.3e0, 1.4e3, 9.9e5, 3.8e7", "fastest_over_slowest": "9.0e9, 9.0e7, 4.7e5, 2.6e4"}}, "routes_in_r²SCAN+rVV10": {"barrier for hopping, in the easiest direction": "Routes of this height span the whole plane. On the corrected potential one of them has 2 moves, of 1.6 and 1.6 Å, and advances by (1.3, -2.2) Å."}, "sites_and_saddles_in_r²SCAN+rVV10": {"lowest site": {"place": "a hexagon's centre", "nearest_neighbours_A": "6 C at 2.10", "height_over_the_clean_slab's_outermost_atom_A": 1.46, "most_displaced_atom_of_the_slab": "C, by 0.04 Å", "adatom's_Bader_charge_e": 0.7, "adatom's_Hirshfeld_moment_muB": 1.51, "cell's_moment_muB": 1.27, "change_in_the_work_function_eV": -0.99, "atoms_around_the_adatom_A": "Co 0.00 0.00 0.00; C -1.28 0.74 -1.50; C 1.28 -0.74 -1.50; C 0.00 1.48 -1.49; C 1.28 0.74 -1.49; C -1.28 -0.74 -1.49; C 0.00 -1.48 -1.49; C -2.55 1.47 -1.46; C 0.00 2.94 -1.46; C 2.55 -1.47 -1.46; C 2.55 1.47 -1.46; C -2.55 -1.47 -1.46; C 0.00 -2.94 -1.46; C -1.26 3.66 -1.46; C -2.53 2.92 -1.46; C -3.80 0.73 -1.46; C 3.80 0.73 -1.46; C 3.80 -0.73 -1.46; C -3.80 -0.73 -1.46; C 2.53 -2.92 -1.46; C 1.26 -3.66 -1.46; C 1.27 3.66 -1.46; C 2.53 2.92 -1.46; C -2.53 -2.93 -1.46; C -1.27 -3.66 -1.46"}, "saddle of the hop": {"energy_over_the_lowest_site_eV": 0.151, "place": "0.6 Å from the site above C", "nearest_neighbours_A": "1 C at 2.03, 1 C at 2.34, 1 C at 2.35", "height_over_the_clean_slab's_outermost_atom_A": 1.98, "most_displaced_atom_of_the_slab": "C, by 0.05 Å", "adatom's_Bader_charge_e": 0.3, "adatom's_Hirshfeld_moment_muB": 2.76, "cell's_moment_muB": 2.94, "change_in_the_work_function_eV": -0.19, "adatom's_rough_share_of_the_motion_along_the_path": 0.98, "atoms_around_the_adatom_A": "Co 0.00 0.00 0.00; C -0.54 0.31 -1.93; C 0.75 1.04 -1.96; C -0.53 -1.18 -1.96; C 2.01 0.30 -1.98; C 0.74 -1.90 -1.98; C -1.81 1.04 -1.97; C 2.00 -1.16 -1.98; C 0.74 2.50 -1.97; C -1.80 -1.90 -1.97; C -1.80 2.50 -1.98; C -3.07 0.31 -1.98; C -0.53 3.23 -1.97; C -3.06 -1.16 -1.97; C 3.27 1.03 -1.98; C 0.73 -3.35 -1.98"}, "other site 1": {"energy_over_the_lowest_site_eV": 0.14, "place": "the site above C", "nearest_neighbours_A": "1 C at 1.99", "height_over_the_clean_slab's_outermost_atom_A": 2.04, "most_displaced_atom_of_the_slab": "C, by 0.04 Å", "adatom's_Bader_charge_e": 0.28, "adatom's_Hirshfeld_moment_muB": 2.76, "cell's_moment_muB": 2.97, "change_in_the_work_function_eV": -0.18, "atoms_around_the_adatom_A": "Co 0.00 0.00 0.00; C 0.00 0.01 -1.99; C 0.00 -1.47 -2.02; C -1.28 0.75 -2.02; C 1.29 0.75 -2.02; C -1.26 -2.19 -2.03; C 1.27 -2.19 -2.03; C -2.53 0.01 -2.03; C 2.54 0.01 -2.03; C -1.27 2.21 -2.04; C 1.27 2.21 -2.04; C -2.53 -1.45 -2.04; C 2.54 -1.45 -2.04; C 0.00 2.94 -2.04"}}, "in_the_other_searches": {"rev-vdW-DF2": {"lowest site": {"place": "a hexagon's centre", "nearest_neighbours_A": "6 C at 2.10", "size_of_the_adatom's_moment_muB": 1.21}, "saddle of the easiest hop": {"place": "a bond's middle", "nearest_neighbours_A": "1 C at 1.93, 1 C at 1.95", "size_of_the_adatom's_moment_muB": 1.18}}, "PBEsol": {"lowest site": {"place": "a hexagon's centre", "nearest_neighbours_A": "6 C at 2.07", "size_of_the_adatom's_moment_muB": 1.18}, "saddle of the easiest hop": {"place": "a bond's middle", "nearest_neighbours_A": "2 C at 1.90", "size_of_the_adatom's_moment_muB": 1.16}}}, "clean_surface": {"work_function_eV": {"r²SCAN+rVV10": 4.52, "rev-vdW-DF2": 4.64, "PBEsol": 4.55}}, "free_atom": {"moment_muB": {"r²SCAN+rVV10": 3.0, "rev-vdW-DF2": 3.0, "PBEsol": 3.0}}, "notes_on_the_results": {"doubts": ["In r²SCAN+rVV10 the spin differs between a site and its saddle. The barrier assumes that it changes freely, and a crossing of the two states elsewhere on the path could lie higher."]}, "run_times": ["r²SCAN+rVV10 scan of a sheet's lattice constant in the DFT code (2 atoms): 6 s on 8 vCPUs (AMD EPYC).", "r²SCAN+rVV10 relaxation of a clean slab (50 atoms): 73 s on 16 vCPUs (AMD EPYC).", "search for sites and paths on the learned potential PET-OMat-S v1.0.0 (51 atoms): 72 s on 8 vCPUs (AMD EPYC).", "r²SCAN+rVV10 single points that steer the search in the DFT code, 5 runs (51 atoms): 189 to 839 s each on 16 vCPUs (AMD EPYC, AMD EPYC 9755, Intel Xeon).", "search for sites and paths on the learned potential PET-OMat-S v1.0.0, corrected to the DFT points so far, 9 runs (51 atoms): 76 to 170 s each on 8 vCPUs (AMD EPYC, Intel Xeon).", "r²SCAN+rVV10 points that settle a minimum, and its search for lower states, in the DFT code, 2 runs (51 atoms): 252 to 1,404 s each on 16 vCPUs (AMD EPYC, Intel Xeon).", "r²SCAN+rVV10 points that settle a saddle, and its search for lower states, in the DFT code, 2 runs (51 atoms): 643 to 2,327 s each on 16 vCPUs (AMD EPYC, Intel Xeon).", "r²SCAN+rVV10 single point of a clean slab, with the search for lower states, in the DFT code (50 atoms): 124 s on 16 vCPUs (AMD EPYC).", "r²SCAN+rVV10 states of a free atom in the DFT code (1 atoms): 152 s on 8 vCPUs (AMD EPYC).", "r²SCAN+rVV10 single points for the adatom's vibrations in the DFT code, 2 runs (51 atoms): 372 to 511 s each on 16 vCPUs (AMD EPYC, AMD EPYC 9755).", "rev-vdW-DF2 scan of a sheet's lattice constant in the DFT code (2 atoms): 8 s on 8 vCPUs (AMD EPYC).", "rev-vdW-DF2 relaxation of a clean slab, 2 runs (50 atoms): 15 to 182 s each on 16 vCPUs (AMD EPYC).", "rev-vdW-DF2 single point of a clean slab, with the search for lower states, in the DFT code (50 atoms): 50 s on 16 vCPUs (AMD EPYC).", "rev-vdW-DF2 states of a free atom in the DFT code (1 atoms): 109 s on 8 vCPUs (AMD EPYC).", "rev-vdW-DF2 points that settle a minimum, and its search for lower states, in the DFT code, 2 runs (51 atoms): 275 to 484 s each on 16 vCPUs (AMD EPYC, Intel Xeon).", "rev-vdW-DF2 points that settle a saddle, and its search for lower states, in the DFT code (51 atoms): 463 s on 16 vCPUs (Intel Xeon).", "PBEsol scan of a sheet's lattice constant in the DFT code (2 atoms): 5 s on 8 vCPUs (AMD EPYC).", "PBEsol relaxation of a clean slab, 2 runs (50 atoms): 15 to 53 s each on 16 vCPUs (AMD EPYC, Intel Xeon).", "PBEsol single point of a clean slab, with the search for lower states, in the DFT code (50 atoms): 50 s on 16 vCPUs (Intel Xeon).", "PBEsol states of a free atom in the DFT code (1 atoms): 26 s on 8 vCPUs (AMD EPYC).", "PBEsol points that settle a minimum, and its search for lower states, in the DFT code, 2 runs (51 atoms): 112 to 501 s each on 16 vCPUs (AMD EPYC, Intel Xeon).", "PBEsol points that settle a saddle, and its search for lower states, in the DFT code, 3 runs (51 atoms): 250 to 855 s each on 16 vCPUs (AMD EPYC, Intel Xeon).", "search for sites and paths on the learned potential PET-OMAD-S v1.0.0, corrected to the DFT points so far, 7 runs (51 atoms): 74 to 190 s each on 8 vCPUs (AMD EPYC, Intel Xeon).", "r²SCAN+rVV10 single points for the adatom's vibrations in the DFT code (51 atoms): 31 s on one H100.", "rev-vdW-DF2 points that settle a saddle, and its search for lower states, in the DFT code, 2 runs (51 atoms): 33 to 35 s each on one H100.", "PBEsol points that settle a saddle, and its search for lower states, in the DFT code, 2 runs (51 atoms): 28 to 29 s each on one H100.", "PBEsol single points that steer the search in the DFT code (51 atoms): 12 s on one H100."]}